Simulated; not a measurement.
{"formula": "Ba3Y2O5F2", "space_group": "I4/mmm", "property": "spin–orbit splittings at the band edges", "method": {"name": "r²SCAN with spin–orbit coupling", "program": "dft", "known_error": "In our tests on 11 semiconductors with no atom heavier than tellurium, r²SCAN's split-off energies were typically 5% under the measured ones (in Carrier and Wei, arXiv:cond-mat/0403409), while its gaps are usually too narrow, and its spin splittings have had only one test against measurement (Sakano et al., arXiv:1205.3005)."}, "notes": ["The bands, and so the gap, were made self-consistent with spin–orbit coupling, with no atom moved.", "The crystal has an inversion, which with time reversal keeps every level twofold, so no band's spins are split.", "Coordinates of k are in the reciprocal axes of the conventional cell.", "The remaining notes are on the crystal's structure and ground state.", "The gap in r²SCAN is typically 20 to 30% too narrow, by our tests."], "values": {"r²SCAN_gap_without_the_coupling_eV": 4.27, "r²SCAN_gap_with_the_coupling_eV": 4.22, "valence_top_at": "zone-boundary point k = (0, 0, 1)", "conduction_bottom_at": "Γ", "valence_spin_splitting_meV": 0, "valence_spin_splitting_coefficient_α_eV_Å": 0, "conduction_spin_splitting_meV": 0, "conduction_spin_splitting_coefficient_α_eV_Å": 0}, "structure": {"cell": {"a": 4.399, "c": 22.491}, "sites": [["Ba", "2a", 0, 0, 0], ["Ba", "4e", 0, 0, 0.1765], ["Y", "4e", 0, 0, 0.4043], ["O", "2b", 0, 0, 0.5], ["O", "8g", 0, 0.5, 0.1075], ["F", "4e", 0, 0, 0.2947]], "relaxed_in": "r²SCAN", "starting_structure": "a calculated one, made by putting other elements into a structure from the Materials Project or the Crystallography Open Database and relaxing it with the learned potential PET-OMat"}, "ground_state": {"method": "r²SCAN", "program": "dft", "energy_above_hull_meV_per_atom": 21, "magnetic_order": "none"}, "notes_on_the_results": {"notes": ["Without the coupling, neither edge is a threefold level that lies clear of the other bands, so no split-off energy is given."]}, "run_times": {"this_property": ["r²SCAN+SOC single point with band energies (12 atoms, 49 k-points, with a search for the band edges over many further k-points): 17 s on 16 vCPUs (AMD EPYC)."]}}